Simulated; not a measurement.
{"material": "amorphous Fe₈₁B₁₀C₉", "nominal_atomic_percent": {"B": 10.0, "C": 9.0, "Fe": 81.0}, "how_its_cells_were_made": "The learned potential PET-OMat-S 1.0 cooled 4 melts of about 100 atoms (starting temperature 2500 to 2600 K) at 67 to 72 K/ps, with its pressure corrected to DFT's, to 45% of their starting temperature, and then to 300 K in a few ps. VASP, in r²SCAN at one k-point, with collinear spin from a ferromagnetic start, then relaxed each glass's atoms and volume at 0 K. So fast a quench leaves more disorder than a real glass has, and the composition may really crystallise or unmix.", "cell": "Number 2 of 4. One cell's values scatter about the glass's.", "atoms_in_the_cell": {"B": 10, "C": 9, "Fe": 81}, "structure": {"method": "A learned potential's quench, relaxed in r²SCAN by VASP.", "cubic_cell_side_angstrom": 10.234, "positions_angstrom": {"B": [[6.8, 3.69, 9.44], [9.78, 3.54, 7.67], [2.76, 7.11, 5.08], [2.88, 1.31, 10.17], [1.18, 0.49, 7.47], [0.11, 10.18, 0.05], [7.25, 7.25, 0.72], [4.43, 5.96, 0.21], [9.19, 2.02, 4.75], [0.18, 2.88, 0.84]], "C": [[6.92, 2.67, 6.76], [5.58, 7.38, 6.96], [4.04, 9.87, 4.61], [0.52, 5.63, 4.59], [8.85, 8.6, 3.28], [2.92, 3.53, 8.65], [8.08, 5.04, 5.05], [8.33, 9.57, 6.97], [4.26, 4.25, 5.1]], "Fe": [[8.42, 3.46, 6.04], [7.8, 5.7, 2.09], [1.48, 6.55, 3.13], [3.27, 4.83, 1.6], [4.3, 8.32, 5.59], [4.15, 2.19, 1.31], [4.85, 8.72, 2.94], [6.07, 10.18, 4.41], [5.34, 8.24, 0.21], [8.35, 5.01, 8.33], [1.9, 10.03, 9.31], [2.32, 0.13, 5.73], [5.98, 4.03, 1.54], [3.33, 7.3, 1.56], [9.6, 7.41, 1.84], [9.93, 5.28, 6.35], [1.9, 3.05, 2.74], [2.74, 5.33, 9.28], [1.52, 8.66, 7.43], [8.82, 1.34, 0.23], [6.91, 7.53, 8.65], [10.17, 4.74, 2.04], [7.24, 8.37, 2.42], [0.19, 8.25, 9.63], [4.42, 8.86, 7.99], [3.96, 3.86, 7.06], [5.68, 2.03, 8.01], [1.31, 1.14, 1.27], [0.34, 3.65, 4.46], [5.58, 6.46, 1.96], [0.37, 2.07, 6.44], [4.71, 5.94, 5.98], [0.34, 8.89, 3.84], [8.96, 6.34, 10.1], [9.52, 2.17, 2.52], [0.08, 4.32, 9.56], [10.07, 9.96, 5.97], [1.38, 8.79, 1.48], [1.52, 4.04, 7.4], [6.24, 7.39, 4.41], [6.98, 0.03, 8.67], [2.93, 1.68, 7.85], [2.13, 3.27, 0.19], [7.67, 0.98, 6.08], [1.19, 6.29, 0.63], [4.63, 0.53, 9.5], [4.79, 6.28, 8.41], [9.54, 0.04, 8.31], [8.37, 0.41, 3.78], [7.36, 6.3, 6.35], [8.13, 3.68, 3.55], [6.46, 1.95, 0.19], [2.78, 7.79, 9.49], [8.27, 8.6, 5.12], [9.01, 6.42, 4.05], [0.88, 1.08, 3.96], [6.26, 4.39, 7.52], [2.69, 2.61, 5.27], [4.0, 6.25, 3.7], [6.4, 2.05, 2.93], [2.33, 5.02, 5.14], [5.6, 2.68, 5.31], [0.66, 6.37, 8.32], [3.69, 1.07, 3.39], [3.51, 9.84, 1.19], [0.77, 7.35, 5.6], [4.64, 0.66, 6.32], [4.25, 3.57, 3.35], [6.52, 8.97, 6.61], [9.49, 9.96, 1.9], [6.09, 0.08, 1.49], [2.71, 6.51, 7.11], [0.64, 1.92, 9.05], [8.31, 3.72, 0.72], [6.24, 4.88, 4.29], [8.18, 8.99, 0.08], [8.2, 2.45, 8.38], [4.64, 3.78, 9.62], [6.49, 5.61, 10.0], [9.09, 7.81, 7.5], [2.65, 8.72, 3.68]]}}, "density": {"method": "The volume that VASP's r²SCAN gave after the learned potential's quench.", "known_error": "Against 31 measured amorphous metals it was 3% high on average, and its root-mean-square error in a change was 9%.", "g_per_cm3": 7.34}}